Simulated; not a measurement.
{"formula": "LaPd3S4", "space_group": "Pm-3n", "property": "Bader charges", "method": {"name": "r²SCAN, with Bader's analysis of the density", "program": "our DFT code", "known_error": "In our tests on over 100 crystals, our DFT code's and VASP's mean charges of an element differed by 0.01 e in the median, and by about 0.3 e at most, in perchlorates, where our DFT code's match a calculation with all the electrons."}, "notes": ["A Bader charge is not an oxidation state: in a salt it's usually smaller, and in an alloy it also counts how the atoms share the space.", "Our own script averages the atoms' charges, and gives any maximum of the density on a bond between two like atoms of a non-metal or metalloid to those atoms.", "Electrons between the atoms, as in an electride, count as an atom's unless the density has a maximum there."], "values": {"mean_charges_e": {"La": 1.92, "Pd": 0.3, "S": -0.71}, "mean_basin_volumes_Å3": {"La": 19.1, "Pd": 18.7, "S": 19.9}}, "structure": {"cell": {"a": 6.767}, "sites": [["La", "2a", 0, 0, 0], ["Pd", "6c", 0.25, 0, 0.5], ["S", "8e", 0.25, 0.25, 0.25]], "relaxed_in": "r²SCAN", "starting_structure": "a calculated one from the Materials Project"}, "ground_state": {"method": "r²SCAN", "program": "our DFT code", "energy_above_hull_meV_per_atom": 0, "magnetic_order": "none"}, "run_times": {"this_property": ["Our DFT code, r²SCAN single point with Bader charges (16 atoms, 500 k-points): 19 s on 4 vCPUs (AMD EPYC)."]}}